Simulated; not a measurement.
{"formula": "Sn5Te7", "space_group": "C2/m", "property": "electric field gradients and quadrupole couplings", "method": {"name": "r²SCAN+rVV10", "program": "dft", "known_error": "In our tests on 74 crystals, 83 quadrupole couplings of various elements lay typically 10% from the measured ones, and within 25% four times in five, though small ones can be far off."}, "notes": ["The gradients are for atoms at rest. Vzz is the tensor's principal value of largest size. A site's number counts its element's sites in the structure's order.", "Spin–orbit coupling is left out, which can move the gradients at and beside Sn and Te. In our tests it moved some heavy elements' by next to nothing, and Bi's in Bi₂Se₃ by over half."], "caution": "Some of these results are doubtful; see the notes after them.", "structure": {"cell": {"a": 14.031, "b": 4.31, "c": 13.247, "beta": 103.44}, "sites": [["Sn", "2a", 0, 0, 0], ["Sn", "4i", 0.1275, 0, 0.4405], ["Sn", "4i", 0.3294, 0, 0.1781], ["Te", "2d", 0, 0.5, 0.5], ["Te", "4i", 0.0187, 0, 0.7834], ["Te", "4i", 0.2689, 0, 0.6447], ["Te", "4i", 0.3477, 0, 0.9566]], "relaxed_in": "r²SCAN+rVV10", "starting_structure": "a calculated one from the Alexandria database"}, "values": {"sites": {"Sn1": {"Vzz_1e21_V_per_m2": -2.17, "asymmetry": 0.52, "Vzz_axis": "at 13° to its shortest bond (to Te)"}, "Sn2": {"Vzz_1e21_V_per_m2": 4.34, "asymmetry": 0.28, "Vzz_axis": "towards a neighbouring Te"}, "Sn3": {"Vzz_1e21_V_per_m2": -7.41, "asymmetry": 0.48, "Vzz_axis": "at 57° to its shortest bond (to Te)"}, "Te1": {"Vzz_1e21_V_per_m2": -51.3, "asymmetry": 0.44}, "Te2": {"Vzz_1e21_V_per_m2": 12.9, "asymmetry": 0.48}, "Te3": {"Vzz_1e21_V_per_m2": 10.0, "asymmetry": 0.21}, "Te4": {"Vzz_1e21_V_per_m2": -10.4, "asymmetry": 0.61}}}, "ground_state": {"method": "r²SCAN+rVV10", "program": "dft", "energy_above_hull_meV_per_atom": 42, "magnetic_order": "none"}, "notes_on_the_results": {"notes": ["By Löwdin's projections, Sn1's p orbital along the axis of Vzz holds 0.75 electrons, and the two across it 0.74 each on average; Sn2's p orbital along the axis of Vzz holds 0.71 electrons, and the two across it 0.74 each on average; Sn3's p orbital along the axis of Vzz holds 0.74 electrons, and the two across it 0.63 each on average. These counts move charge from anions to cations, so they compare only between sites with like neighbours, and to about 0.03 electron. In our tests an imbalance of under 0.2 electron followed the gradient poorly.", "At Te1, Te2, Te3 and Te4, a coarser mesh of k-points may change the gradient by up to a quarter, or by 0.04 × 10²¹ V/m² where it is small.", "The remaining notes are on the crystal's structure and ground state.", "Another structure of this formula, one built by analogy with a form of Sn₄SbTe₇, in space group P-3m1, lies 42 meV per atom below the crystal."]}, "run_times": {"this_property": ["r²SCAN+rVV10 single point with electric field gradients, 2 runs (12 atoms): 19 s (240 k-points) and 37 s (540 k-points) on 16 vCPUs (AMD EPYC).", "r²SCAN+rVV10 single point (12 atoms, 240 k-points): 23 s on 16 vCPUs (AMD EPYC).", "Together these used 21 vCPU-minutes."]}}